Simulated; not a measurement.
{"formula": "BaSr2Au6", "space_group": "P6/mmm", "property": "optical response and colour of a metal", "method": {"name": "r²SCAN", "program": "dft", "known_error": "In our tests on 21 metals, its reflectance near 633 nm missed the measured one by 4 percentage points in the median, but by 19 to 28 in copper, TiN and AuAl₂, and in an earlier test by 38 in VN."}, "notes": ["The spectrum is that of independent particles, without local fields or spin–orbit coupling. The free electrons' damping isn't calculated, but taken as 0.1 eV. The transitions between bands are smeared by 0.1 eV, and their lifetimes, which would smooth peaks and dips, are left out.", "A reflectance is a flat surface's at normal incidence, and the colour is that of its mirror reflection in daylight. They and ε are means over polarisations. The film is free-standing and has that mean ε, and the sunlight is AM1.5G. The sphere is far smaller than the wavelength, and a value for a range is a mean over photon energy. The dip is the lowest clear local minimum from 390 to 750 nm, and its place is only rough.", "r²SCAN puts the filled d bands of Au too high, so any transitions from them begin too low, in a true metal by some tenths of an eV.", "The lowest plasmon is taken as the first energy at which ε₁ rises through zero with an ε₂ under 2, or under 5 if that zero is sharp. The strongest peak of energy loss can lie far higher."], "structure": {"cell": {"a": 8.265, "c": 4.037}, "sites": [["Ba", "1a", 0, 0, 0], ["Sr", "2c", "1/3", "2/3", 0], ["Au", "6k", 0.3353, 0, 0.5]], "relaxed_in": "r²SCAN", "starting_structure": "a calculated one from the Alexandria database"}, "values": {"unscreened_plasma_energy_of_free_electrons_eV": 4.73, "least_unscreened_plasma_energy_over_polarisations_eV": 3.67, "polarisation_of_plasmon_and_onset": "across c", "lowest_plasmon_eV": 7.65, "interband_onset_eV": null, "reflectance_percent": {"450 nm": 36, "550 nm": 47, "633 nm": 43, "650 nm": 42}, "permittivity_at_633_nm": {"ε1": -1.5, "ε2": 13}, "dip_in_reflectance": {"wavelength_nm": 420, "reflectance_percent": 29}, "interband_ε2": {"0.5 eV": 36, "0.75 eV": 14, "1 eV": 5.6, "1.25 eV": 4.6, "1.5 eV": 8.6, "2 eV": 12, "3 eV": 6.2, "5 eV": 4.8}, "plasmonic_quality_−ε1/ε2_at_633_nm": 0.12, "colour_CIELAB": {"L*": 74, "a*": -8, "b*": 10, "C*": 12}, "sunlight_absorbed_by_an_opaque_piece_percent": 48, "daylight_through_a_10_nm_film_percent": 41, "width_of_hyperbolic_range_eV": 0.0, "absorption_of_a_small_sphere_in_water_um2_per_um3": {"400 to 700 nm": 22, "700 to 1350 nm": 14}, "mean_interband_ε2_from_800_to_2500_nm": 12}, "ground_state": {"method": "r²SCAN", "program": "dft", "energy_above_hull_meV_per_atom": 10, "magnetic_order": "none"}, "notes_on_the_results": {"notes": ["The free electrons' plasma energy is 4.73 eV (5.2 across c and 3.7 along c). The plasmon is given for light polarised across c, where the crystal conducts best. That polarisation's ε₁ first rises through zero at 1.35 eV, but with an ε₂ of 8.3 that is too damped to count as a plasmon. The lowest zero that is sharp, or has little loss, is the plasmon at 7.65 eV. By axis, the lowest plasmons are: 7.65 eV (a zero at 1.35 eV is too damped) across c and none under 8 eV (a zero at 1.58 eV is too damped) along c.", "Up to 8 eV, the mean ε₂ of the transitions between bands has local peaks of 14 at 1.8 eV and 8.8 at 3.7 eV. For light polarised across c, the ε₂ of the transitions between bands is already over 1 at 0.3 eV, the lowest energy that is looked at, so no onset is given. A clear window, in which it stays under 1 just above the plasmon, is looked for only where the plasmon lies under 5 eV.", "At 633 nm, by axis, ε is −4.2 + 18i across c and 3.9 + 2.3i along c. Depending on the polarisation, it reflects 57% across c and 15% along c, a contrast of 42 points.", "Between 0.5 and 5 eV, a small sphere of it in water absorbs with its most prominent peak at 1.30 eV, where its cross-section for each volume is 27 μm² per μm³ and ε is −3.7 + 3.2i for the polarisation that absorbs most. By 5 eV that cross-section has risen further, to 91. The sphere's plasmon needs ε₁ near −3.5 and a small ε₂.", "From 3.66 eV to 6.42 eV, ε₁ is negative for one polarisation and positive for another, and that is the widest of several such stretches. But to count as hyperbolic it has to be larger in size than ε₂ in both, and no such range is 0.05 eV wide. Within that stretch it comes nearest at 4.40 eV, where ε is −2.6 + 5.9i across c and 2.9 + 6.6i along c."]}, "run_times": {"this_property": ["r²SCAN single point with independent-particle optics (9 atoms, 297 k-points, 156 bands, k·p interpolation between the k-points): 86 s on 4 vCPUs (AMD EPYC)."]}}